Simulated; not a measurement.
{"formula": "Mn2SiO4", "space_group": "Pnma", "property": "electronic permittivity and Born charges", "method": {"name": "HSE06 perturbation theory, with the ions held, on the structure from r²SCAN+U (U = 1.7 eV on Mn), in its magnetic order", "program": "dft", "known_error": "In our tests of HSE06 on 15 magnetic insulators, beside four in which it gave no value or didn't finish, the electronic permittivity was typically 6% from the measured one, and no crystal's mean error was much over 10%, except in two compounds of Eu, whose values were 20 and 51% too high."}, "notes": ["The indices and the reflectance, at normal incidence, hold well below the gap and above the vibrations, and the polarisability is by Clausius and Mossotti's relation. A single permittivity is a mean over directions, and the single index and the reflectance follow from the mean electronic permittivity. The principal indices are listed lowest first, and the birefringence is their spread.", "Tensors have x along a and y in the plane of a and b, and a Born tensor is that of the atom at its site's listed position, with a row for each direction of the field. An element's sites are numbered in the structure's order.", "The structure's stability wasn't tested in HSE06.", "The remaining notes are on the crystal's structure and ground state.", "In our tests on oxides of divalent Mn or Ni, the gap in r²SCAN with a U was mostly too narrow, by up to 1.8 eV.", "r²SCAN+U can choose the wrong magnetic order, or give one to a crystal that really has none."], "structure": {"cell": {"a": 10.586, "b": 6.273, "c": 4.903}, "sites": [["Mn", "4a", 0, 0, 0], ["Mn", "4c", 0.219, 0.25, 0.486], ["Si", "4c", 0.4034, 0.25, 0.9269], ["O", "4c", 0.0467, 0.25, 0.7105], ["O", "4c", 0.4063, 0.25, 0.2575], ["O", "8d", 0.164, 0.5415, 0.2867]], "relaxed_in": "r²SCAN+U (U = 1.7 eV on Mn)", "starting_structure": "a measured one from the Crystallography Open Database"}, "values": {"electronic_permittivity": 3.25, "refractive_index": 1.8, "principal_refractive_indices": [1.778, 1.808, 1.819], "birefringence": 0.041, "reflectance_below_the_gap": 0.082, "electronic_polarisability_Å3_per_formula_unit": 8.32, "electronic_permittivity_tensor": [[3.16, 0, 0], [0, 3.27, 0], [0, 0, 3.31]], "born_charges_e": [{"site": "Mn1", "mean": 2.32, "tensor": [[2.03, -0.37, 0.12], [-0.38, 2.38, -0.26], [0.09, -0.16, 2.53]]}, {"site": "Mn2", "mean": 2.43, "tensor": [[2.66, 0, 0.04], [0, 2.52, 0], [-0.02, 0, 2.13]]}, {"site": "Si", "mean": 3.01, "tensor": [[2.65, 0, 0.02], [0, 2.96, 0], [-0.04, 0, 3.42]]}, {"site": "O1", "mean": -1.94, "tensor": [[-2.2, 0, 0.03], [0, -1.75, 0], [0.03, 0, -1.87]]}, {"site": "O2", "mean": -1.96, "tensor": [[-1.6, 0, -0.03], [0, -1.64, 0], [-0.05, 0, -2.65]]}, {"site": "O3", "mean": -1.93, "tensor": [[-1.77, 0.25, 0.05], [0.24, -2.23, 0], [0.01, 0.05, -1.78]]}]}, "measured": ["The measured refractive index is 1.768, for light of 656 nm polarised along a, the least index, by the double-variation immersion method, on small synthetic crystals (Greer, American Mineralogist, 1932). In this crystal's measurements the axes have been renamed where needed, so that they should be the calculated cell's. The papers may name them otherwise.", "The measured birefringence is 0.0423, for light of 589 nm, optically negative, by the double-variation immersion method, on small synthetic crystals (Greer, American Mineralogist, 1932).", "An index that is measured with visible or near-infrared light lies above its long-wavelength limit, and the more so the nearer the light is to the gap.", "Measured: refractive index 1.807 (tephroite, natural mineral).", "Measured: refractive index 1.786 (tephroite, at 589 nm)."], "ground_state": {"method": "r²SCAN+U", "program": "dft", "energy_above_hull_meV_per_atom": 0, "magnetic_order": "antiferromagnetic"}, "run_times": {"this_property": ["HSE06 single point (28 atoms, 18 k-points, spin-polarised): 51 s on 16 vCPUs (AMD EPYC).", "HSE06 DFPT permittivity and Born charges with their ground state (28 atoms, 18 k-points, spin-polarised): 14 min on 32 vCPUs (AMD EPYC).", "Together these used 7.7 vCPU-hours."]}}